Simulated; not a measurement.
{"formula": "Ba6Y2Fe4O15", "space_group": "P2/c", "property": "dielectric response", "method": {"name": "r²SCAN+U (U = 2.5 eV on Fe) finite displacements for the vibrations and the Born charges, by forces and Berry phases, and HSE06 perturbation theory for the electronic permittivity, at 0 K, in its magnetic order", "program": "dft", "known_error": "In our tests of this method on magnetic insulators in which HSE06 gave a value, most of them with a U, the electronic permittivity was typically 5% from the measured one (12 crystals, whose mean errors reached 10%), and the static one typically 7% (15, many measured at room temperature, whose mean errors reached 21%)."}, "notes": ["Perturbation theory here doesn't take r²SCAN with spin, so the electronic permittivity is HSE06's, on the same structure.", "The indices and the reflectance, at normal incidence, hold well below the gap and above the vibrations, and the polarisability is by Clausius and Mossotti's relation. A single permittivity is a mean over directions, and the single index and the reflectance follow from the mean electronic permittivity. The principal indices are listed lowest first, and the birefringence is their spread.", "Tensors have x along a and y in the plane of a and b, and a Born tensor is that of the atom at its site's listed position, with a row for each direction of the field. An element's sites are numbered in the structure's order.", "The listed frequencies are harmonic, at Γ and transverse, with each degenerate set given once. Stability away from Γ wasn't calculated.", "The remaining notes are on the crystal's structure and ground state.", "In our tests on oxides, the gap in r²SCAN with a U missed measured ones by 0.5 eV on average, and was about as often too wide as too narrow.", "r²SCAN+U can choose the wrong magnetic order, or give one to a crystal that really has none."], "structure": {"cell": {"a": 8.047, "b": 5.989, "c": 18.468, "beta": 91.18}, "sites": [["Ba", "2e", 0, 0.2137, 0.25], ["Ba", "2f", 0.5, 0.1651, 0.25], ["Ba", "4g", 0.0252, 0.2512, 0.5892], ["Ba", "4g", 0.4982, 0.2539, 0.5773], ["Y", "4g", 0.2461, 0.2473, 0.409], ["Fe", "4g", 0.2301, 0.2797, 0.7653], ["Fe", "4g", 0.2452, 0.2453, 0.0601], ["O", "2e", 0, 0.7048, 0.25], ["O", "4g", 0.0417, 0.2678, 0.1094], ["O", "4g", 0.2309, 0.4809, 0.991], ["O", "4g", 0.2326, 0.016, 0.5033], ["O", "4g", 0.2519, 0.0607, 0.8391], ["O", "4g", 0.2744, 0.4391, 0.3049], ["O", "4g", 0.3067, 0.1616, 0.6802], ["O", "4g", 0.4715, 0.2584, 0.0891]], "relaxed_in": "r²SCAN+U (U = 2.5 eV on Fe)", "starting_structure": "a calculated one from the Materials Project"}, "values": {"static_permittivity": 18.4, "electronic_permittivity": 3.88, "ionic_permittivity": 14.6, "refractive_index": 1.97, "principal_refractive_indices": [1.954, 1.959, 1.992], "birefringence": 0.038, "reflectance_below_the_gap": 0.106, "electronic_polarisability_Å3_per_formula_unit": 52.0, "static_permittivity_tensor": [[17.5, 0, 1.7], [0, 20.1, 0], [1.7, 0, 17.7]], "electronic_permittivity_tensor": [[3.95, 0, -0.05], [0, 3.84, 0], [-0.05, 0, 3.84]], "born_charges_e": [{"site": "Ba1", "mean": 2.71, "tensor": [[2.26, 0, 0], [0, 2.74, 0], [0.23, 0, 3.14]]}, {"site": "Ba2", "mean": 2.75, "tensor": [[2.92, 0, -0.21], [0, 2.74, 0], [-0.3, 0, 2.59]]}, {"site": "Ba3", "mean": 2.63, "tensor": [[2.61, -0.07, -0.05], [-0.08, 2.58, -0.07], [0.01, -0.1, 2.71]]}, {"site": "Ba4", "mean": 2.73, "tensor": [[2.88, 0.12, -0.25], [0.07, 2.53, -0.18], [-0.27, -0.29, 2.79]]}, {"site": "Y", "mean": 4.32, "tensor": [[4.25, 0.01, 0.27], [0.02, 4.31, -0.17], [-0.11, 0.23, 4.4]]}, {"site": "Fe1", "mean": 2.63, "tensor": [[2.28, -0.24, -0.1], [-0.08, 2.78, 0.3], [-0.02, 0.4, 2.83]]}, {"site": "Fe2", "mean": 2.78, "tensor": [[3.36, -0.01, -0.19], [-0.07, 2.69, -0.12], [-0.16, -0.17, 2.29]]}, {"site": "O1", "mean": -1.97, "tensor": [[-2.88, 0, -0.23], [0, -1.5, 0], [-0.39, 0, -1.53]]}, {"site": "O2", "mean": -2.43, "tensor": [[-3.15, 0.03, 0.59], [0.11, -1.86, 0], [0.66, 0.08, -2.27]]}, {"site": "O3", "mean": -2.4, "tensor": [[-1.87, 0.04, -0.03], [0, -2.85, 0.86], [0.05, 0.63, -2.48]]}, {"site": "O4", "mean": -2.38, "tensor": [[-1.79, 0.08, 0.06], [0.04, -2.88, 0.78], [0.08, 0.53, -2.48]]}, {"site": "O5", "mean": -2.44, "tensor": [[-1.98, 0.21, -0.28], [0.01, -2.7, 0.68], [-0.04, 0.87, -2.65]]}, {"site": "O6", "mean": -2.45, "tensor": [[-1.92, 0.44, -0.2], [0.18, -3.09, 0.74], [-0.03, 0.66, -2.35]]}, {"site": "O7", "mean": -2.31, "tensor": [[-2.24, 0.37, 0.76], [0.26, -1.65, -0.14], [0.53, -0.18, -3.03]]}, {"site": "O8", "mean": -2.43, "tensor": [[-3.59, -0.04, -0.35], [-0.1, -1.86, 0.04], [-0.47, 0.1, -1.84]]}], "infrared_active_frequencies_cm-1": [39, 47, 47, 63, 71, 71, 74, 76, 79, 84, 90, 92, 106, 108, 110, 113, 114, 122, 122, 129, 130, 134, 134, 145, 146, 151, 158, 160, 179, 180, 182, 184, 194, 197, 212, 216, 217, 225, 231, 233, 237, 245, 245, 246, 262, 262, 273, 274, 280, 282, 287, 288, 295, 299, 304, 305, 307, 314, 318, 360, 369, 376, 395, 553, 564, 565, 570, 580, 582, 587, 610, 634, 664, 668, 698, 716, 722, 778], "permittivity_that_each_adds": [0.1, 0.15, 0.03, 0.18, 0.02, 0.05, 0.23, 0.05, 0.48, 0.68, 0.03, 0.23, 0.69, 0.26, 0.19, 1.55, 0.17, 0.19, 0.07, 1.97, 0.12, 0.46, 0.0, 0.2, 0.01, 0.34, 0.11, 0.16, 0.04, 0.15, 0.25, 0.03, 0.02, 0.04, 0.1, 1.13, 0.01, 0.09, 0.81, 0.01, 0.03, 0.0, 0.1, 0.22, 0.04, 0.16, 0.18, 0.02, 0.12, 0.03, 0.15, 0.0, 0.1, 0.14, 0.0, 0.04, 0.56, 0.07, 0.0, 0.0, 0.03, 0.03, 0.0, 0.25, 0.08, 0.27, 0.08, 0.15, 0.01, 0.08, 0.05, 0.12, 0.01, 0.02, 0.0, 0.0, 0.0, 0.01], "other_optical_frequencies_cm-1": [40, 51, 59, 68, 69, 72, 75, 77, 78, 80, 82, 83, 84, 94, 97, 98, 101, 110, 112, 115, 123, 125, 127, 129, 134, 137, 140, 143, 151, 154, 155, 158, 162, 164, 173, 187, 188, 204, 206, 211, 214, 228, 233, 236, 240, 250, 251, 268, 268, 279, 286, 291, 294, 298, 300, 300, 305, 306, 312, 322, 324, 357, 360, 372, 384, 391, 541, 547, 560, 568, 574, 575, 583, 586, 620, 627, 690, 695, 719, 724, 778], "highest_polar_longitudinal_frequency_cm-1": 785}, "ground_state": {"method": "r²SCAN+U", "program": "dft", "energy_above_hull_meV_per_atom": 0, "magnetic_order": "antiferromagnetic"}, "notes_on_the_results": {"notes": ["Of the 14.6 that the ions add to the mean permittivity, 1.97 comes from the vibration at 129 cm⁻¹ (kinetic energy 50% Ba, 29% O and 19% Fe) and 1.55 from that at 113 cm⁻¹ (44% Ba, 32% O, 12% Y and 11% Fe). The lowest vibration that adds 0.1 or more is at 39 cm⁻¹ (67% Ba, 13% Y, 10% O and 10% Fe), and adds 0.10. The polar vibrations' mean frequency, weighted by what each adds and taken over inverse squares, is 121 cm⁻¹.", "The lowest optical vibration's kinetic energy is 67% Ba, 13% Y, 10% O and 10% Fe, and the highest one's 95% O.", "The structure's symmetry forbids piezoelectricity.", "A comparison in PBEsol, with a U of 3.5 eV on Fe, on the crystal relaxed again, gave no result. This cell's response would need more memory than we allow. That relaxation, and any run in PBEsol with phonons or Berry phases, count in this record's times, but not in its values."]}, "run_times": {"this_property": ["r²SCAN+U finite-difference Γ-point phonons with their ground state (108 atoms, 16 k-points, spin-polarised): 1.9 h on 32 vCPUs (Intel Xeon).", "r²SCAN+U single point with Berry-phase polarisation, 82 runs (108 atoms, 18 k-points, spin-polarised): 61 s to 5.4 min each on 16 vCPUs, summing to 5.4 h.", "HSE06 single point (108 atoms, 4 k-points, spin-polarised): 3.4 min on 16 vCPUs (AMD EPYC).", "HSE06 DFPT permittivity and Born charges with their ground state (108 atoms, 4 k-points, further k-points of its own for the field's response, spin-polarised): 29 min on 32 vCPUs (AMD EPYC).", "PBEsol+U single point, 2 runs (108 atoms, spin-polarised): 33 s (9 k-points) and 87 s (24 k-points) on 16 vCPUs (AMD EPYC).", "PBEsol+U relaxation (108 atoms, 9 k-points, spin-polarised, 5 steps): 49 s on 16 vCPUs (AMD EPYC).", "PBEsol+U single point with band energies, 2 runs (108 atoms, 24 k-points, spin-polarised): 55 s (bands at 5 k-points) and 4.0 min (bands at 42 k-points) on 16 vCPUs (AMD EPYC).", "PBEsol+U DFPT Γ-point phonons, permittivity and Born charges with their ground state, out of memory (108 atoms, 16 k-points, spin-polarised): 24 min on 16 vCPUs (AMD EPYC).", "Together these used 170 vCPU-hours."]}}